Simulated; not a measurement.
{"formula": "Y4SbAsSe2", "space_group": "P2/m", "property": "Mössbauer parameters", "of": {"nucleus": "121Sb"}, "method": {"name": "r²SCAN+rVV10", "program": "dft", "known_error": "In our tests its isomer shifts missed 16 measured ones by 0.5 mm/s on average, and its quadrupole couplings missed 83 measured ones of various elements, three of them Sb's, by 10% in the median."}, "notes": ["The parameters are for atoms at rest. Velocities are for the γ ray of 37.13 keV. The coupling is eQVzz, for the ground level's tabulated quadrupole moment Q of −543 mb (Stone, IAEA, INDC(NDS)-0833, 2021).", "The isomer shift is against InSb, from the density at the nucleus by a straight line that is fitted to the measured shifts of 16 sites. In our tests that line put InSb itself at +0.47 mm/s, and not at zero. How well it ranks similar crystals hasn't been tested.", "Spin–orbit coupling is left out, which can move the gradients at and beside Sb. In our tests it moved some heavy elements' by next to nothing, and Bi's in Bi₂Se₃ by over half."], "caution": "Some of these results are doubtful; see the notes after them.", "values": {"sites": {"Sb": {"isomer_shift_mm_per_s": 1.69, "quadrupole_coupling_mm_per_s": -0.69, "Vzz_1e21_V_per_m2": 1.58, "asymmetry": 0.02, "Vzz_axis": "at 49° to its shortest bond (to Y)"}}}, "structure": {"cell": {"a": 7.165, "b": 4.155, "c": 7.23, "beta": 109.51}, "sites": [["Y", "2m", 0.2442, 0, 0.7369], ["Y", "2n", 0.253, 0.5, 0.2631], ["Sb", "1a", 0, 0, 0], ["As", "1f", 0, 0.5, 0.5], ["Se", "1e", 0.5, 0.5, 0], ["Se", "1g", 0.5, 0, 0.5]], "relaxed_in": "r²SCAN+rVV10", "starting_structure": "a calculated one from the Alexandria database"}, "ground_state": {"method": "r²SCAN+rVV10", "program": "dft", "energy_above_hull_meV_per_atom": 22, "magnetic_order": "none"}, "notes_on_the_results": {"notes": ["At Sb, a coarser mesh of k-points changes the quadrupole coupling by 0.09 mm/s.", "By Löwdin's projections, Sb's valence shell holds 1.47 s and 3.99 p electrons, of which the p orbital along the axis of Vzz holds 1.34 electrons, and the two across it 1.33 each on average. These counts move charge from anions to cations, so they compare only between sites with like neighbours, and to about 0.03 electron. In our tests an imbalance of under 0.2 electron followed the gradient poorly. In a few test crystals an s electron was worth about −19 mm/s of shift, and a p electron +1."]}, "run_times": {"this_property": ["r²SCAN+rVV10 single point with electric field gradients, 2 runs (8 atoms): 21 s (972 k-points) and 34 s (1,920 k-points) on 16 vCPUs (AMD EPYC).", "r²SCAN+rVV10 single point (8 atoms, 420 k-points): 19 s on 16 vCPUs (AMD EPYC).", "Together these used 20 vCPU-minutes."]}}